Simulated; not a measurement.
{"formula": "BaZrS3", "space_group": "Pnma", "property": "relaxed structure and ground state", "method": {"name": "BLYP", "program": "dft", "in_general": "The crystal is relaxed with density functional theory in a plane-wave PAW code, using BLYP, a GGA functional, with spin. DFT starts from a learned potential's guess (PET-MAD or PET-OMat) where that lies near the starting structure, and from the starting structure too where the guess goes far. A few collinear magnetic orders are tried wherever a moment survives, and the relaxation keeps the starting symmetry unless such an order lowers it. All this is at 0 K, for perfectly ordered crystals, without zero-point energy, spin–orbit coupling, a Hubbard U or long-range dispersion forces."}, "structure": {"cell": {"a": 7.28, "b": 10.177, "c": 7.15}, "sites": [["Ba", "4c", 0.0506, 0.25, 0.4892], ["Zr", "4a", 0, 0, 0], ["S", "4c", 0.4909, 0.25, 0.567], ["S", "8d", 0.211, 0.5351, 0.7109]], "relaxed_in": "BLYP", "starting_structure": "a calculated one from the Materials Project", "before_relaxation": {"space_group": "Pnma", "cell": {"a": 7.134, "b": 10.042, "c": 7.064}, "sites": [["Ba", "4c", 0.043, 0.25, 0.4912], ["Zr", "4a", 0, 0, 0], ["S", "4c", 0.4942, 0.25, 0.5609], ["S", "8d", 0.2133, 0.5318, 0.7134]]}}, "values": {"volume_Å3_per_atom": 26.49, "density_g_per_cm3": 4.07, "formation_energy_eV_per_atom": -1.938, "band_gap_eV": 1.16, "least_direct_gap_eV": 1.16, "magnetic_order": "none"}, "notes_on_the_results": {"notes": ["Relaxed BaZrS₃: space group Pnma, 20 atoms in the primitive cell, 26.49 Å³ per atom, 4.07 g/cm³", "Neighbours: Ba has 8 S at 3.20 to 3.51 Å [2 more S at 4.00 to 4.11 Å]. Zr has 6 S (2 at 2.59, 2 at 2.60 and 2 at 2.61 Å) [ZrS₆ octahedron]. S1 has 2 Zr at 2.59 Å (158° apart) and 2 Ba at 3.20 and 3.25 Å. S2 has 2 Zr at 2.60 and 2.61 Å (156° apart) and 3 Ba (1 at 3.23, 1 at 3.43 and 1 at 3.51 Å).", "Formation energy: −1.938 eV per atom, from bcc Ba (space group Im-3m), hcp Zr (space group P6_3/mmc) and orthorhombic S₈ (space group Fddd).", "Magnetism: no moments survive from a start with parallel spins.", "Band gap (BLYP): 1.16 eV, direct, at Γ."]}, "run_times": {"this_calculation": ["BLYP single point, 2 runs (20 atoms): 28 s (24 k-points, spin-polarised) and 43 s (72 k-points) on 4 vCPUs (Intel Xeon).", "BLYP relaxation (20 atoms, 24 k-points, 5 steps): 35 s on 4 vCPUs (Intel Xeon).", "BLYP single point with band energies (20 atoms, 24 k-points, bands at 42 k-points): 15 s on 16 vCPUs (Intel Xeon).", "BLYP single point with band energies (20 atoms, 24 k-points, bands at 18 k-points): 23 s on 4 vCPUs (Intel Xeon).", "Together these used 13 vCPU-minutes."]}}